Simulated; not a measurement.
{"subject": "Diffusion of one Co adatom on Ni(100)", "series": ["Adatoms on Ni(100), in which the adatom changes", "Co adatoms on metals' fcc (100) faces, in which the substrate's metal changes"], "substrate": "The cell has Ni₈₀ and one adatom, in 10.05 × 10.05 Å at 90°, and is 23.0 Å high. It was cut from the fcc crystal (a = 3.554 Å in RPBE), with close-packed rows along x, and its lowest 32 atoms are held. In RPBE the slab's moments of over 0.3 μB are all parallel. The clean slab was relaxed in each semilocal method, also from one random shake, which found nothing lower by over 0.02 eV. No other reconstruction was tried, whatever the real face does.", "method": {"RPBE": "Plane-wave PAW in the DFT code, with a cutoff of 420 eV (the middle of a smooth one), 3 × 3 k-points centred on Γ, Gaussian smearing of 0.15 eV extrapolated to zero, and a dipole correction. Spin is collinear, with a free moment. Each site and saddle is converged to 0.03 eV/Å on DFT's own forces, and each saddle's DFT curvature along its path is negative or nearly zero, unless a doubt says otherwise. Forces had an SCF tolerance of 1e-6 eV an atom, which is looser than the default. Each energy had the default, and the program's search for lower electronic states. In a magnetic slab that search keeps the order of the slab's moments.", "r²SCAN+rVV10": "Converged in the same way at its own lattice constant (-2.5%), with a cutoff of 510 eV. Its points began at RPBE's, and it had no search of its own for other sites or paths.", "search": "The learned potential PET-OMat-S v1.0.0, corrected to this case's 15 RPBE points, proposed the structures. From 5 unlike places it found 1 site and traced 1 path between sites, and 2 exchanges with one surface atom, of which DFT followed the lowest if it came within about 0.6 eV of the hops. Every energy here is DFT's, but which sites a saddle joins, and the stability of each point in other directions, rest on that corrected potential.", "left_out": "The energies have no zero-point or thermal part, and no spin–orbit coupling. The cell is neutral, and the surface has no defects but those named."}, "known_errors": ["Against 87 measured barriers on flat faces, mostly of metals, r²SCAN+rVV10's median error is 26% (0.08 eV), more often too high than too low, which misses our mark of 20%. Between cases that share an adatom or a substrate and differ by over 0.1 eV, it has the right order in 169 of 186 pairs, with a mean error of 47% of the mean difference. The measurements have errors too, and those of different laboratories sometimes differ severalfold. On the 67 that all three have, the median errors are 25% in r²SCAN+rVV10, 26% in PBEsol and 19% in RPBE.", "Against 26 measured adsorption energies of metal atoms, nearly all on metals, r²SCAN+rVV10's median error is 26% (0.53 eV; always guessing the measured median gives 15%), and it binds too strongly in 21. That misses our mark of 10%.", "A harder search from other starts, begun on another potential, was made for 24 random cases of this sort. It changed none of 31 barriers by over 0.03 eV, and 2 more had a value in only one of the searches. Rearranged structures are only met by chance, and it met one over 0.1 eV below the usual search's lowest in 1 of those cases. In one its lowest site was 1.6 eV (20%) higher.", "In 15 random cases on flat metals, two more layers with a finer k-mesh and more vacuum changed barriers by a mean of 0.01 eV (2% of their mean size) and at most 0.03 eV, and adsorption energies by a mean of 0.04 eV (1% or less of their mean size) and at most 0.14 eV. In 1 case the larger cell gave no barrier. In one more the two cells' lowest sites were unlike structures, 2.8 eV apart.", "In 11 random cases on flat metals, a wider cell changed barriers by a mean of 0.01 eV (3% of their mean size) and at most 0.07 eV, and adsorption energies by a mean of 0.04 eV (1% of their mean size) and at most 0.11 eV. In one more the two cells' lowest sites were unlike structures, 1.1 eV apart."], "meanings": "An adsorption energy is from the clean slab and the free atom, and is negative where the atom binds. A barrier for hopping is the highest saddle on the lowest route that was found from the adatom's lowest site to a copy of it, less that site's energy. A structure counts as rearranged, and not as a site, if an atom of the slab has left its place, or if the adatom lies over 2 Å below where it would touch the slab from above (by covalent radii). In an exchange the adatom takes a surface atom's place, and that atom becomes the adatom. Its barrier also counts from the lowest site.", "energies_eV": {"barrier for hopping, in the easiest direction": {"RPBE": 0.746, "r²SCAN+rVV10": 0.741}, "barrier for exchange with a surface atom": {"RPBE": 0.981, "r²SCAN+rVV10": 1.212}, "adsorption energy": {"RPBE": -3.555, "r²SCAN+rVV10": -4.241}}, "rates_per_second": {"about": "At 25, 100, 250 and 400 °C, for crossing one copy of that saddle from the site that its barrier counts from, by transition-state theory with no tunnelling or recrossing. Every method takes RPBE's prefactors, which treat the adatom alone, on a held slab, as a quantum harmonic oscillator. The prefactors haven't been checked against measurements, and an error of 0.1 eV in a barrier changes a rate 49-fold at 25 °C and 5.6-fold at 400 °C.", "hopping, in the easiest direction": {"prefactor": "4.8e12, 4.8e12, 4.7e12, 4.7e12 (from vibrations of 4.3, 4.3 and 5.7 THz at the site, and 4.3 and 5.3 THz across the saddle)", "RPBE": "1.2e0, 4.0e2, 3.1e5, 1.2e7", "r²SCAN+rVV10": "1.4e0, 4.7e2, 3.4e5, 1.3e7"}, "exchange with a surface atom": {"prefactor": "4.8e12, 4.8e12, 4.7e12, 4.7e12 (assumed to be that for hopping in the easiest direction, so these rates may be tenfold off or more)", "RPBE": "1.3e-4, 2.7e-1, 1.7e3, 2.1e5", "r²SCAN+rVV10": "1.6e-8, 2.0e-4, 9.9e0, 4.0e3"}}, "routes_in_RPBE": {"barrier for hopping, in the easiest direction": "Routes of this height span the whole plane. On the corrected potential one of them has 1 move, of 2.5 Å, and advances by (0.0, 2.5) Å.", "barrier for exchange with a surface atom": "On the corrected potential the Ni atom that is pushed out ends 3.5 Å from where the adatom was."}, "sites_and_saddles_in_RPBE": {"lowest site": {"place": "a fourfold hollow", "nearest_neighbours_A": "3 Ni at 2.32, 1 Ni at 2.33", "height_over_the_clean_slab's_outermost_atom_A": 1.5, "most_displaced_atom_of_the_slab": "Ni, by 0.07 Å", "adatom's_Hirshfeld_moment_muB_along_the_top_layer's": 2.17, "change_in_the_work_function_eV": -0.3, "atoms_around_the_adatom_A": "Co 0.00 0.00 0.00; Ni 1.28 1.28 -1.45; Ni -1.28 1.28 -1.45; Ni 1.28 -1.29 -1.45; Ni -1.28 -1.29 -1.45; Ni 0.00 0.00 -3.20; Ni 0.00 2.51 -3.22; Ni 2.51 0.00 -3.22; Ni -2.52 0.00 -3.22; Ni 0.00 -2.52 -3.22"}, "saddle of the hop": {"energy_over_the_lowest_site_eV": 0.746, "place": "a bridge", "nearest_neighbours_A": "2 Ni at 2.22", "height_over_the_clean_slab's_outermost_atom_A": 1.72, "most_displaced_atom_of_the_slab": "Ni, by 0.10 Å", "adatom's_Bader_charge_e": 0.17, "adatom's_Hirshfeld_moment_muB_along_the_top_layer's": 2.23, "change_in_the_work_function_eV": -0.41, "adatom's_rough_share_of_the_motion_along_the_path": 0.94, "atoms_around_the_adatom_A": "Co 0.00 0.00 0.00; Ni -1.35 0.00 -1.76; Ni 1.35 0.00 -1.75; Ni -1.25 2.49 -1.68; Ni -1.25 -2.49 -1.68; Ni 1.26 2.49 -1.68; Ni 1.26 -2.49 -1.68; Ni 0.00 1.26 -3.44; Ni 0.00 -1.26 -3.44; Ni -3.79 0.00 -1.74; Ni 3.79 0.00 -1.74"}, "saddle of the exchange": {"energy_over_the_lowest_site_eV": 0.981, "nearest_neighbours_A": "1 Ni at 2.20, 2 Ni at 2.22, 1 Ni at 2.49, 1 Ni at 2.51", "height_over_the_clean_slab's_outermost_atom_A": 0.79, "most_displaced_atom_of_the_slab": "Ni, by 1.34 Å, with its neighbours 1 Co at 2.20, 2 Ni at 2.25, 1 Ni at 2.54, 1 Ni at 2.58 Å", "adatom's_Bader_charge_e": 0.12, "adatom's_Hirshfeld_moment_muB_along_the_top_layer's": 1.99, "change_in_the_work_function_eV": 0.0, "adatom's_rough_share_of_the_motion_along_the_path": 0.4, "atoms_around_the_adatom_A": "Co 0.00 0.00 0.00; Ni -1.55 -1.55 0.03; Ni -0.90 1.88 -0.77; Ni 1.88 -0.90 -0.77; Ni 0.42 0.42 -2.41; Ni 1.69 1.69 -0.75; Ni 0.45 -2.06 -2.44; Ni -2.06 0.45 -2.44; Ni -0.72 -3.48 -0.78; Ni -3.48 -0.72 -0.78; Ni -2.03 -2.03 -2.42; Ni 1.75 -3.36 -0.80; Ni -3.36 1.75 -0.80; Ni 2.96 0.46 -2.52; Ni 0.46 2.96 -2.52"}, "end of the exchange": {"nearest_neighbours_A": "1 Ni at 2.34, 6 Ni at 2.48, 2 Ni at 2.54", "height_over_the_clean_slab's_outermost_atom_A": 0.02, "most_displaced_atom_of_the_slab": "Ni, by 2.34 Å, with its neighbours 1 Co at 2.34, 2 Ni at 2.38, 1 Ni at 2.39 Å", "place": "in the place of the atom that it pushed out", "adatom's_Bader_charge_e": 0.16, "adatom's_Hirshfeld_moment_muB_along_the_top_layer's": 1.92, "change_in_the_work_function_eV": -0.24, "atoms_around_the_adatom_A": "Co 0.00 0.00 0.00; Ni -1.24 -1.24 1.55; Ni -0.01 2.48 -0.03; Ni 2.48 -0.01 -0.03; Ni -1.26 -1.26 -1.72; Ni 1.24 -1.26 -1.74; Ni -1.26 1.24 -1.74; Ni 1.25 1.25 -1.75; Ni 0.01 -2.54 0.01; Ni -2.54 0.01 0.01; Ni -0.01 -0.01 -3.53; Ni 2.50 2.50 -0.03; Ni -2.52 2.50 -0.03; Ni 2.51 -2.53 -0.03; Ni -2.53 -2.53 0.01"}}, "clean_surface": {"work_function_eV": {"RPBE": 4.72, "r²SCAN+rVV10": 5.06}, "top_layer's_d_band_centre_from_the_Fermi_level_eV": {"RPBE": {"Ni": -1.35}}, "largest_Hirshfeld_moment_of_an_atom_muB": {"RPBE": 0.75, "r²SCAN+rVV10": 0.79}}, "free_atom": {"moment_muB": {"RPBE": 3.0, "r²SCAN+rVV10": 3.0}}, "run_times": ["r²SCAN+rVV10 relaxation of a bulk metal in the DFT code (1 atoms): 9 s on 8 vCPUs (AMD EPYC).", "r²SCAN+rVV10 relaxation of a clean slab (80 atoms): 512 s on 16 vCPUs (AMD EPYC).", "RPBE relaxation of a bulk metal in the DFT code (1 atoms): 8 s on 8 vCPUs (AMD EPYC).", "RPBE relaxation of a clean slab, 2 runs (80 atoms): 27 to 224 s each on 16 vCPUs (AMD EPYC).", "search for sites and paths on the learned potential PET-OMat-S v1.0.0 (81 atoms): 93 s on 8 vCPUs (AMD EPYC).", "RPBE single points that steer the search in the DFT code, 4 runs (81 atoms): 110 to 149 s each on 16 vCPUs (AMD EPYC, Intel Xeon).", "search for sites and paths on the learned potential PET-OMat-S v1.0.0, corrected to the DFT points so far, 3 runs (81 atoms): 81 to 159 s each on 8 vCPUs (AMD EPYC, Intel Xeon).", "RPBE points that settle a minimum, and its search for lower states, in the DFT code, 2 runs (81 atoms): 426 to 654 s each on 16 vCPUs (Intel Xeon).", "RPBE points that settle a saddle, and its search for lower states, in the DFT code, 2 runs (81 atoms): 403 to 925 s each on 16 vCPUs (AMD EPYC, Intel Xeon).", "RPBE single point of a clean slab, with the search for lower states, in the DFT code (80 atoms): 217 s on 16 vCPUs (AMD EPYC).", "RPBE states of a free atom in the DFT code (1 atoms): 30 s on 8 vCPUs (AMD EPYC).", "RPBE single points for the adatom's vibrations in the DFT code, 2 runs (81 atoms): 521 to 605 s each on 16 vCPUs (AMD EPYC 9755, Intel Xeon).", "r²SCAN+rVV10 single point of a clean slab, with the search for lower states, in the DFT code (80 atoms): 424 s on 16 vCPUs (AMD EPYC).", "r²SCAN+rVV10 states of a free atom in the DFT code (1 atoms): 152 s on 8 vCPUs (AMD EPYC).", "r²SCAN+rVV10 points that settle a minimum, and its search for lower states, in the DFT code (81 atoms): 1,225 s on 16 vCPUs (AMD EPYC).", "r²SCAN+rVV10 points that settle a saddle, and its search for lower states, in the DFT code, 2 runs (81 atoms): 2,059 to 2,432 s each on 16 vCPUs (Intel Xeon)."]}